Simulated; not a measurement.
{"formula": "AgZn8Ga5", "space_group": "I-4", "property": "Bader charges", "method": {"name": "r²SCAN, with Bader's analysis of the density", "program": "our DFT code", "known_error": "In our tests on over 100 crystals, our DFT code's and VASP's mean charges of an element differed by 0.01 e in the median, and by about 0.3 e at most, in perchlorates, where our DFT code's match a calculation with all the electrons."}, "notes": ["Sites are numbered by element in the order of the structure's list, and are given only where an element's atoms differ by 0.05 e or more.", "A Bader charge is not an oxidation state: in a salt it's usually smaller, and in an alloy it also counts how the atoms share the space.", "Our own script averages the atoms' charges, and gives any maximum of the density on a bond between two like atoms of a non-metal or metalloid to those atoms.", "Electrons between the atoms, as in an electride, count as an atom's unless the density has a maximum there."], "caution": "The crystal's structure or ground state is in some doubt; see the notes after the results.", "values": {"mean_charges_e": {"Ag": -0.16, "Zn": 0.06, "Ga": -0.06}, "charges_of_unlike_sites_e": {"Ga1": 0.02, "Ga2": -0.08}, "mean_basin_volumes_Å3": {"Ag": 19.8, "Zn": 15.5, "Ga": 18.6}}, "structure": {"cell": {"a": 7.335, "c": 8.799}, "sites": [["Ag", "2a", 0, 0, 0], ["Zn", "8g", 0.0512, 0.3136, 0.8421], ["Zn", "8g", 0.0992, 0.1384, 0.3352], ["Ga", "2c", 0, 0.5, 0.25], ["Ga", "8g", 0.2701, 0.2054, 0.589]], "relaxed_in": "r²SCAN", "starting_structure": "a calculated one from the Alexandria database"}, "ground_state": {"method": "r²SCAN", "program": "our DFT code", "energy_above_hull_meV_per_atom": 92, "magnetic_order": "none"}, "notes_on_the_results": {"notes": ["The remaining notes are on the crystal's structure and ground state.", "The crystal's relaxation moved far from the starting structure."]}, "run_times": {"this_property": ["Our DFT code, r²SCAN single point with Bader charges (14 atoms, 384 k-points): 37 s on 16 vCPUs (Intel Xeon)."]}}